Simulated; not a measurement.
{"material": "amorphous Hf₅₁La₂₉Sc₂₀ oxynitride with 19% N", "nominal_atomic_percent": {"Hf": 19.59, "La": 11.14, "N": 11.7, "O": 49.88, "Sc": 7.68}, "how_its_cells_were_made": "The learned potential PET-MAD-S 1.6 cooled 6 melts of about 100 atoms (starting temperature 4300 to 4500 K) at 94 to 300 K/ps, with its pressure corrected to DFT's, to 45% of their starting temperature, and then to 300 K in a few ps. VASP, in r²SCAN+rVV10 without spin, then relaxed each glass's atoms and volume at 0 K. Springs kept the hot anions from pairing. So fast a quench leaves more disorder than a real glass has, and the composition may really crystallise or unmix.", "cell": "Number 3 of 6. One cell's values scatter about the glass's.", "atoms_in_the_cell": {"Hf": 19, "La": 11, "N": 11, "O": 50, "Sc": 8}, "structure": {"method": "A learned potential's quench, last relaxed in r²SCAN+rVV10 by our DFT code.", "cubic_cell_side_angstrom": 11.032, "positions_angstrom": {"Hf": [[9.23, 3.64, 9.95], [0.07, 9.94, 0.5], [0.71, 1.84, 0.47], [5.66, 6.43, 6.51], [4.43, 8.93, 4.07], [4.34, 3.16, 4.35], [8.18, 4.4, 4.25], [3.91, 10.76, 6.59], [10.11, 10.54, 4.55], [3.32, 4.19, 1.41], [9.08, 2.41, 6.82], [8.05, 7.63, 4.6], [1.84, 3.84, 9.65], [4.19, 1.15, 0.49], [2.25, 10.9, 9.34], [0.19, 3.01, 4.46], [2.8, 5.88, 4.1], [8.37, 8.55, 9.45], [4.95, 9.07, 9.23]], "La": [[0.15, 7.59, 3.01], [0.42, 6.89, 10.3], [5.1, 2.84, 7.76], [2.27, 0.5, 3.24], [1.16, 8.72, 6.85], [5.39, 5.89, 10.13], [10.6, 5.68, 6.47], [6.66, 2.82, 1.79], [7.32, 10.53, 6.25], [7.19, 0.81, 9.75], [7.34, 9.57, 1.7]], "N": [[4.02, 10.43, 10.41], [10.41, 6.31, 1.19], [1.86, 0.08, 0.68], [8.11, 5.87, 5.84], [0.56, 9.61, 9.5], [4.08, 2.3, 2.47], [10.04, 8.59, 5.24], [9.2, 2.73, 4.82], [0.04, 3.83, 10.8], [2.68, 2.68, 0.12], [1.69, 6.58, 5.69]], "O": [[5.23, 2.19, 10.07], [8.69, 4.28, 2.17], [10.14, 0.63, 0.17], [10.5, 4.99, 4.05], [8.86, 7.86, 2.73], [3.52, 7.49, 2.69], [4.46, 7.04, 4.96], [0.54, 2.51, 2.41], [5.28, 4.71, 1.05], [2.26, 3.81, 4.64], [9.62, 7.2, 8.47], [2.79, 3.59, 7.88], [4.47, 4.7, 6.02], [0.69, 1.06, 4.8], [4.33, 4.9, 3.27], [8.2, 5.41, 10.24], [0.21, 3.16, 6.55], [2.76, 9.66, 5.19], [1.8, 5.27, 2.36], [9.2, 4.22, 7.96], [9.65, 0.46, 6.47], [4.18, 7.8, 10.62], [9.3, 8.79, 0.17], [6.75, 9.54, 10.29], [6.68, 8.2, 5.97], [2.91, 5.23, 10.63], [3.41, 1.08, 8.05], [6.75, 7.49, 8.65], [1.19, 5.61, 8.42], [6.22, 4.93, 8.02], [7.2, 6.02, 3.34], [3.2, 9.4, 8.03], [5.58, 10.51, 7.82], [1.06, 1.64, 9.26], [4.23, 6.82, 7.85], [6.23, 8.4, 3.33], [0.06, 10.08, 2.8], [3.97, 10.08, 2.45], [6.2, 0.66, 1.06], [5.25, 10.49, 5.11], [8.65, 10.18, 8.47], [8.26, 10.51, 3.94], [1.22, 0.01, 7.27], [6.4, 3.33, 4.21], [3.6, 1.62, 5.61], [7.17, 1.82, 7.19], [9.36, 1.85, 8.85], [6.61, 7.18, 0.9], [1.31, 8.31, 1.0], [7.93, 2.63, 10.96]], "Sc": [[1.83, 1.94, 6.9], [8.38, 6.25, 1.4], [2.81, 5.55, 7.15], [5.5, 6.53, 2.47], [8.03, 5.84, 8.19], [10.81, 4.53, 1.87], [10.47, 0.2, 8.48], [3.21, 8.98, 0.91]]}}, "density": {"method": "The volume that VASP's r²SCAN+rVV10 gave after the learned potential's quench.", "known_error": "It was 4% from the measured density (root mean square) in 45 oxide glasses and dense films.", "g_per_cm3": 7.71}, "thermal_conductivity": {"method": "Calculated by the harmonic theory of Allen and Feldman, in r²SCAN+rVV10 without spin, by our plane-wave PAW DFT code. That relaxed the cell's atoms again at its volume, to 0.003 eV/Å, and found its force constants by perturbation theory, at 500 eV and Γ. They were interpolated to 4×4×4 wavevectors, with the long-ranged forces of the Born charges. A mode's diffusivity sums its couplings to the others by the heat flux, and we gave that sum's delta function a Gaussian's standard deviation of 1.1 meV, which is four spacings of the lower half of the modes. The modes have Bose–Einstein statistics, and the structure is frozen at every temperature. Anharmonicity, the long free paths of sound waves, any electrons' heat and a film's interfaces are left out.", "known_error": "It usually reads low, and it failed its check on films. For about 55 bulk oxide glasses at room temperature, it gave a median 0.8 of the measured value, and 0.65 to 1.1 for eight in ten. About a quarter of those were measured as diffusivities, which we multiplied by our own heat capacities. For 19 oxide and nitride films the median was 0.8 too, but that range was 0.5 to 1.6, and it predicted the changes between one laboratory's films no better than assuming none. In–Zn and In–Ga–Zn oxides read 0.45 to 0.75, and no oxide of Hf or Zr could be checked. Other temperatures are nearly unchecked, and the cold values can be much lower still, as Si₃N₄'s was at 100 K.", "at_300_k_w_per_m_k": 0.8, "along_x_y_and_z_at_300_k_w_per_m_k": [0.785, 0.783, 0.831], "by_temperature_w_per_m_k": {"100 K": 0.404, "150 K": 0.554, "200 K": 0.666, "250 K": 0.745, "300 K": 0.8, "400 K": 0.866, "500 K": 0.902, "600 K": 0.924}}, "dielectric_response": {"method": "Perturbation theory in r²SCAN+rVV10 by our DFT code, on a shifted 2×2×2 mesh, with the ions' part from the harmonic modes at Γ. One soft mode can dominate that part in a cell.", "known_error": "These weren't themselves checked against measurements. In 356 oxide cells both constants were a median 2% above those of a method in VASP, whose static constant erred by about 25% against measured oxides. That one was 1.6 to 1.8 times too high for five of nine films with much La or Zr, and only 0.4 to 0.6 of the four highest measured constants, those of Nb₂O₅, SrTa₂O₆, LaLuO₃ and a bismuth borate.", "electronic_dielectric_constant": 4.98, "static_dielectric_constant": 24.8, "mean_born_charges_e": {"Hf": 4.74, "La": 4.27, "N": -3.22, "O": -2.63, "Sc": 3.71}}, "notes_on_the_results": {"remarks": ["2 of the 6 melts showed Bragg peaks at first, and ended amorphous only when cooled again, faster."]}, "run_times": ["r²SCAN+rVV10 relaxation, perturbation theory with a field and Allen–Feldman sums in our DFT code (99 atoms): 825 s on 16 vCPUs (AMD EPYC)."]}